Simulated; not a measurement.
{"formula": "Y2Cu3Au", "space_group": "Fmmm", "property": "optical response and colour of a metal", "method": {"name": "r²SCAN", "program": "dft", "known_error": "In our tests on 21 metals, its reflectance near 633 nm missed the measured one by 4 percentage points in the median, but by 19 to 28 in copper, TiN and AuAl₂, and in an earlier test by 38 in VN."}, "notes": ["The spectrum is that of independent particles, without local fields or spin–orbit coupling. The free electrons' damping isn't calculated, but taken as 0.1 eV. The transitions between bands are smeared by 0.1 eV, and their lifetimes, which would smooth peaks and dips, are left out.", "A reflectance is a flat surface's at normal incidence, and the colour is that of its mirror reflection in daylight. They and ε are means over polarisations. The film is free-standing and has that mean ε, and the sunlight is AM1.5G. The sphere is far smaller than the wavelength, and a value for a range is a mean over photon energy. The dip is the lowest clear local minimum from 390 to 750 nm, and its place is only rough.", "r²SCAN puts the filled d bands of Cu too high, so any transitions from them begin too low, in a true metal by some tenths of an eV.", "The lowest plasmon is taken as the first energy at which ε₁ rises through zero with an ε₂ under 2, or under 5 if that zero is sharp. The strongest peak of energy loss can lie far higher. Over 8 eV ε₁ often grazes zero, so the plasmon can be many eV wide, and another zero could have counted. Its energy hasn't been tested against measurement."], "values": {"unscreened_plasma_energy_of_free_electrons_eV": 4.95, "least_unscreened_plasma_energy_over_polarisations_eV": 4.04, "polarisation_of_plasmon_and_onset": "along c", "lowest_plasmon_eV": 12.03, "interband_onset_eV": null, "reflectance_percent": {"450 nm": 41, "550 nm": 71, "633 nm": 77, "650 nm": 77}, "permittivity_at_633_nm": {"ε1": -13, "ε2": 8.7}, "dip_in_reflectance": {"wavelength_nm": 470, "reflectance_percent": 39}, "interband_ε2": {"0.5 eV": 79, "0.75 eV": 55, "1 eV": 42, "1.25 eV": 25, "1.5 eV": 19, "2 eV": 7.9, "3 eV": 9.0, "5 eV": 4.0}, "plasmonic_quality_−ε1/ε2_at_633_nm": 1.5, "colour_CIELAB": {"L*": 86, "a*": 2, "b*": 26, "C*": 26}, "sunlight_absorbed_by_an_opaque_piece_percent": 30, "daylight_through_a_10_nm_film_percent": 49, "width_of_hyperbolic_range_eV": 0.0, "absorption_of_a_small_sphere_in_water_um2_per_um3": {"400 to 700 nm": 29, "700 to 1350 nm": 3.5}, "mean_interband_ε2_from_800_to_2500_nm": 41}, "structure": {"cell": {"a": 7.122, "b": 8.633, "c": 14.931}, "sites": [["Y", "8f", 0.25, 0.25, 0.25], ["Y", "8g", 0.2484, 0, 0], ["Cu", "8i", 0, 0, 0.161], ["Cu", "16m", 0, 0.2419, 0.0807], ["Au", "8i", 0, 0, 0.3331]], "relaxed_in": "r²SCAN", "starting_structure": "a calculated one from the Alexandria database"}, "ground_state": {"method": "r²SCAN", "program": "dft", "energy_above_hull_meV_per_atom": 47, "magnetic_order": "none"}, "notes_on_the_results": {"notes": ["The free electrons' plasma energy is 4.95 eV (4.0 along a, 5.2 along b and 5.4 along c). The plasmon is given for light polarised along c, where the crystal conducts best. That polarisation's ε₁ first rises through zero at 5.01 eV, but with an ε₂ of 3.4 that is too damped to count as a plasmon. With such a loss a zero counts only if its width is under a fifth of its energy, and this one's width is 1.29 eV. The lowest zero that is sharp, or has little loss, is the plasmon at 12.03 eV.", "Up to 8 eV, the mean ε₂ of the transitions between bands has local peaks of 9.1 at 3.0 eV and 6.6 at 6.2 eV. For light polarised along c, the ε₂ of the transitions between bands is already over 1 at 0.3 eV, the lowest energy that is looked at, so no onset is given. A clear window, in which it stays under 1 just above the plasmon, is looked for only where the plasmon lies under 5 eV.", "At 633 nm, by axis, ε is −10 + 13i along a, −15 + 6.3i along b and −15 + 6.5i along c. Depending on the polarisation, it reflects 66% along a, 83% along b and 82% along c, a contrast of 17 points.", "Between 0.5 and 5 eV, a small sphere of it in water absorbs with its most prominent peak at 4.76 eV, where its cross-section for each volume is 91 μm² per μm³ and ε is −1.3 + 4.0i for the polarisation that absorbs most. The sphere's plasmon needs ε₁ near −3.5 and a small ε₂.", "From 4.98 eV to 5.63 eV, ε₁ is negative for one polarisation and positive for another, and that is the widest of several such stretches. But to count as hyperbolic it has to be larger in size than ε₂ in both, and no such range is 0.05 eV wide. Within that stretch it comes nearest at 5.18 eV, where ε is −1.1 + 4.3i along a, 0.96 + 3.7i along b and 0.89 + 3.7i along c."]}, "run_times": {"this_property": ["r²SCAN single point with independent-particle optics (12 atoms, 252 k-points, 188 bands, k·p interpolation between the k-points): 3.1 min on 4 vCPUs (Intel Xeon)."]}}